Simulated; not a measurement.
{"formula": "WB2", "space_group": "P6_3/mmc", "property": "relaxed structure and formation energy", "method": {"name": "r²SCAN", "program": "our DFT code", "known_error": "On alloys and other crystals with few anions or none in our tests, it missed measured formation enthalpies by 0.05 eV per atom and volumes by 1.5% on average."}, "notes": ["A learned potential took the relaxation's first steps, and DFT finished it. No distortion of lower symmetry was looked for, except any that an order of spins or orbitals brings, so the crystal may be unstable against one.", "The values with spin–orbit coupling rest on a further run, with no atom moved. All the others leave it out. In our tests on six compounds, our DFT code and VASP differed by 0.01 eV per atom on average in the coupling's effect on the formation energy.", "The hull is built from a list of measured and predicted phases of these elements, in the same method. Most of those were relaxed by a learned potential and then loosely by DFT, which in a few left the potential's cell as it was.", "In our tests the cohesive energies of 22 transition metals missed by 0.4 eV per atom on average, and a compound carries its elements' errors in proportion.", "The states at the Fermi level are averaged over about 0.1 eV.", "A label such as B1 counts that element's sites, in the structure's order.", "The formation energy is relative to bcc W and α-rhombohedral B.", "A real form can lie above another if it is made at high pressure or temperature. DFT can also misrank two forms, as r²SCAN puts rutile above anatase, and hcp Co above bcc.", "The relaxed crystal is itself among the listed phases, one from the Materials Project."], "values": {"formation_energy_eV_per_atom": -0.334, "energy_above_hull_meV_per_atom": 34, "cohesive_energy_eV_per_atom": 7.12, "band_gap_eV": 0.0, "states_at_fermi_level_per_eV_per_atom": 0.25, "unenhanced_sommerfeld_coefficient_mJ_per_K2_per_mol_of_atoms": 0.58, "density_g_per_cm3": 12.45, "volume_Å3_per_atom": 9.13, "magnetic_order": "none", "formation_energy_with_spin_orbit_eV_per_atom": -0.31, "band_gap_with_spin_orbit_eV": 0.0, "states_at_fermi_level_with_spin_orbit_per_eV_per_atom": 0.25, "dimensions_of_bonding": 3, "is_polar": false, "nearest_neighbours_Å": {"B–B": 1.74, "W–B": 2.22}, "neighbours": {"W": "10 B (1 at 2.22, 3 at 2.34 and 6 at 2.36 Å) and 7 W (6 at 3.01 and 1 at 3.19 Å)", "B1": "3 B at 1.74 Å and 6 W at 2.36 Å", "B2": "3 B at 1.74 Å and 6 W at 2.36 Å", "B3": "3 B at 1.86 Å and 4 W (1 at 2.22 and 3 at 2.34 Å)"}, "lowest_mixture_of_other_formulas": [{"formula": "WB3", "space_group": "R-3m", "share_of_atoms": 0.667, "formation_energy_eV_per_atom": -0.312, "structure_is_by_analogy": true}, {"formula": "WB", "space_group": "I4_1/amd", "share_of_atoms": 0.333, "formation_energy_eV_per_atom": -0.379, "structure_is_from": "the Materials Project"}], "energy_above_that_mixture_meV_per_atom": 1}, "measured": ["Measured at an unlisted temperature: a = 2.983 Å and c = 13.879 Å (Arkiv foer Kemi 30, 115, 1969; COD 1510852). The relaxed volume is 2.5% larger. In the measured cell, the relaxed fractional coordinates put every atom within 0.03 Å of its measured place.", "The measured linear thermal expansion is 4.2 × 10⁻⁶/K, along c, at 300 K, by x-ray diffraction, on a powder (Lonnberg, Journal of the Less-Common Metals, 1988).", "The measured linear thermal expansion is 3.6 × 10⁻⁶/K, in the basal plane, at 300 K, by x-ray diffraction, on a powder (Lonnberg, Journal of the Less-Common Metals, 1988).", "Measured: band gap 0 eV (metallic, no gap).", "Measured on WB2 (hexagonal): density 12.75 g/cm³.", "Measured: volume 8.91 Å³/atom (diffraction)."], "structure": {"cell": {"a": 3.012, "c": 13.95}, "sites": [["W", "4f", "1/3", "2/3", 0.6355], ["B", "2b", 0, 0, 0.25], ["B", "2c", "1/3", "2/3", 0.25], ["B", "4f", "1/3", "2/3", 0.0233]], "relaxed_in": "r²SCAN", "before_relaxation": {"source": "a measured one from the Crystallography Open Database", "space_group": "P6_3/mmc", "cell": {"a": 2.983, "c": 13.879}, "sites": [["W", "4f", "1/3", "2/3", 0.6376], ["B", "2b", 0, 0, 0.25], ["B", "2c", "1/3", "2/3", 0.25], ["B", "4f", "1/3", "2/3", 0.0243]]}}, "notes_on_the_results": {"notes": ["The crystal lies 34 meV per atom above another structure of this formula, one from our own calculations in space group P6_3/mmc too but with its atoms arranged differently. That structure has a formation energy of −0.367 eV per atom and 9.5 Å³ per atom, and is listed with 6 atoms in its primitive cell. On its own mesh of k-points, that structure's gap is zero in r²SCAN.", "No lower state came from starting with parallel spins."]}, "run_times": {"relaxation_and_ground_state": ["Our DFT code, r²SCAN single point, 5 runs (12 atoms): from 5 s (432 k-points, light settings) to 22 s (432 k-points, spin-polarised, light settings) on 4 vCPUs (AMD EPYC), summing to 51 s.", "Our DFT code, r²SCAN relaxation (12 atoms, 432 k-points, 5 steps): 6 s on 16 vCPUs (AMD EPYC).", "Our DFT code, r²SCAN single point with band energies (12 atoms, 507 k-points, bands at 174 k-points): 3 s on 16 vCPUs (AMD EPYC).", "Our DFT code, r²SCAN single point with density of states (12 atoms, 300 k-points, 2,400-point k-mesh for the density of states): 10 s on 4 vCPUs (AMD EPYC).", "Our DFT code, r²SCAN+SOC single point with density of states (12 atoms, 300 k-points, 2,400-point k-mesh for the density of states): 32 s on 16 vCPUs (AMD EPYC).", "Together these used 15 vCPU-minutes."]}}